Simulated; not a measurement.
{"formula": "RbAlSiO4", "space_group": "Pna2_1", "property": "point defect", "of": {"defect": "Ba on Rb's site"}, "method": {"name": "r²SCAN supercell at one k-point, searched from several starting structures in PBEsol, relaxed in VASP, given its energies by single points in our DFT code, corrected for its size, and set against HSE06's band edges", "program": "VASP 6.6.1 for the supercells' structures, with our DFT code for their energies, our DFT code for the band edges and the permittivity, and pydefect 0.10.1 for the correction", "known_error": "Twenty donors' levels were 0.15 eV from measured ones on average, but the seven deeper than 0.1 eV were 0.4 off and the worst 1.4; formation energies were 0.5 eV off for Schottky and Frenkel pairs, nearly all in halides, and a like calculation of neutral oxygen vacancies was 0.8 eV off. All those tests but the oxygen vacancies' had VASP's energies for the supercells, and not our DFT code's. The cells weren't relaxed again in our DFT code, which would usually change the energies only slightly."}, "notes": ["Charges from +1 to −1 were calculated, in a supercell of 56 atoms whose images lie 10.2 Å apart. There, at one mean-value k-point, away from Γ, VASP relaxed ten defect structures with PBEsol, and then, with r²SCAN, the best at each charge that the defect held. A relaxation stops, often at its first step in the second functional, once it is predicted to gain under 4 meV more in the first or 8 meV in the second, and that gain is counted. One that runs out of steps may have up to 50 meV left. The size correction (after Kumagai and Oba) uses a static permittivity of 6.5 to 7.7 by axis.", "The remaining notes are on the crystal's structure and ground state.", "The gap in r²SCAN is typically 20 to 30% too narrow, by our tests."], "caution": "Some of these results are doubtful; see the notes after them.", "values": {"host_band_gap_eV": 6.25, "stable_charges": [1, 0], "further_charges_may_be_stable": true, "transition_levels": [{"charges": "+1/0", "above_valence_band_eV": null, "below_conduction_band_eV": null}], "formation_energy_with_fermi_level_at_valence_band_top_eV": {"+1": -4.19, "0": null}, "formation_energy_with_fermi_level_in_mid_gap_eV": -1.06, "growth_for_these_energies": {"favours_the_defect": "most", "chemical_potentials_from_elements_at_0_K_eV": {"Ba": -1.76, "Rb": -0.75}, "in_equilibrium_with": ["elemental Si", "solid BaAl₂O₄ from the Materials Project", "solid Ba₂SiO₄ from the Materials Project", "solid BaAl₂Si₂O₈ from the Materials Project"]}, "unpaired_electrons": {"+1": 0, "0": 1}}, "structure": {"cell": {"a": 8.756, "b": 9.209, "c": 5.324}, "sites": [["Rb", "4a", 0.0011, 0.2065, 0], ["Al", "4a", 0.1875, 0.5832, 0.0196], ["Si", "4a", 0.1934, 0.416, 0.52], ["O", "4a", 0.0097, 0.415, 0.5184], ["O", "4a", 0.2423, 0.9595, 0.743], ["O", "4a", 0.2429, 0.0337, 0.2237], ["O", "4a", 0.2476, 0.7564, 0.1024]], "relaxed_in": "r²SCAN", "starting_structure": "a calculated one from the Materials Project"}, "ground_state": {"method": "r²SCAN", "program": "our DFT code", "energy_above_hull_meV_per_atom": 0, "magnetic_order": "none"}, "notes_on_the_results": {"notes": ["Aligned by the mean electrostatic potential, HSE06's valence-band top lies 0.83 eV below r²SCAN's, and its conduction-band bottom 0.22 eV above r²SCAN's, whose gap is 5.20 eV with the supercell's settings. Unless it is said below, a deep level stays put while those edges move, so its depth changes by that edge's shift.", "The formation energies and levels are from single points in our DFT code with r²SCAN, at the same k-point, on the structures that VASP relaxed: the perfect cell's and the defect's at a charge of +1, and also as the trapped electron distorts it. The elements' energies are our DFT code's too, as the chemical potentials are. The structures, the spins, the orbitals that decide which states count and the relaxation that follows a capture are VASP's. So are r²SCAN's own gap and band edges above.", "It isn't known whether the defect can turn negative.", "At a charge of +1, it has 11 O at 2.89 to 3.44 Å, where Rb had 11 O at 2.90 to 3.50 Å. At a charge of 0 the defect has the localised electron. 49% of its orbital is on one Ba, with 12% in all on two Rb, up to 4.4 Å away. The Ba's 11 bonds to O, of 2.89 to 3.44 Å, change by between −0.25 and +0.63 Å. The Ba moves 0.48 Å relative to those neighbours.", "The following capture's numbers are only for information, and aren't settled, since the energy of one of its two charges isn't. At a charge of 0 the defect can capture a hole from the valence-band top, which frees 5.63 eV. The atoms then move, by 5.5 amu^½ Å in mass-weighted distance, and give 0.88 eV to phonons, so the emission peaks at 4.75 eV. Of that relaxation, 0.52 eV is the correction for the cell's size, mostly for the ions' polarisation beyond it. The motion and its forces are only those within the cell. By the forces that set off that motion, the phonons' mean energy is 50 meV, and so the Huang–Rhys factor is 18. That makes the band 0.49 eV wide at half its height in the cold, and 0.57 eV at 300 K. The two states' parabolas cross 6.4 eV up, which is the classical barrier to capture without light. Any error in HSE06's gap passes into these energies.", "At a charge of −1 the extra electrons spread widely from each of the search's usual starting structures that settled in PBEsol, whose conduction band lies too low. So four distorted starting structures were relaxed again at a k-point where that band lies 0.95 eV higher. None gave a settled structure with those electrons localised in the gap. A DX centre isn't ruled out.", "At a charge of 0 the electron is loosely trapped. In our tests such ones came out up to 1.1 eV deeper than in HSE06, so that charge's energy and levels aren't settled.", "These numbers aren't settled, and are only for information. With the Fermi level at the valence-band top, the formation energy came out at 1.44 eV at a charge of 0. A localised carrier's energy is from an orbital of the distorted cell without it, and moves with its band edge from r²SCAN to HSE06. Counted from the valence-band top, the runs put the level (+1/0) at 5.63 eV.", "O₂ is taken as no richer than at 1000 K and 1 bar, and all else is at 0 K. With the Fermi level less than 4.19 eV above the valence-band top its energy is below zero, so it would form until it had pushed the Fermi level back.", "Only the nearest neighbours are listed, so longer bonds may be left out. HSE06 often makes so wide a gap too narrow, by a few tenths of an eV or, in the widest, by over 2 eV, so levels may lie further from one edge or both than is given, and one just inside the true gap may be missed. The edges' error also passes into the formation energies of charged states, and of those with a shallow or localised carrier."]}, "run_times": {"this_property": ["Our DFT code, r²SCAN single point (28 atoms, 24 k-points): 16 s on 4 vCPUs (AMD EPYC).", "Our DFT code, HSE06 single point with band energies (28 atoms, 18 k-points, bands at 1 k-point): 2.0 min on 16 vCPUs (AMD EPYC).", "Our DFT code, r²SCAN single point with band energies (28 atoms, 54 k-points, bands at 4 k-points): 26 s on 4 vCPUs (AMD EPYC).", "Our DFT code, r²SCAN DFPT Γ-point phonons, permittivity and Born charges with their ground state (28 atoms, 24 k-points, further k-points of its own for the field's response): 70 s on 16 vCPUs (AMD EPYC).", "pydefect, finite-size charge corrections, 14 runs: 2 to 3 s each on 4 vCPUs (Intel Xeon), summing to 30 s.", "Our DFT code, r²SCAN single point, 3 runs (56 atoms, 1 k-point): from 11 s to 14 s (both of those: charged cell) on 4 vCPUs (Intel Xeon), summing to 39 s.", "Our DFT code, r²SCAN single point with band energies (28 atoms, 54 k-points, bands at 12 k-points): 38 s on 4 vCPUs (Intel Xeon).", "Its runs, timed or not, include those on the perfect crystal, and any on an element, but not those behind its hull of competing phases."]}}